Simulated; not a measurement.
{"formula": "Ni2AuAl2", "space_group": "P4/mbm", "property": "relaxed structure and formation energy", "method": {"name": "r²SCAN", "program": "dft", "known_error": "On alloys and other crystals with few anions or none in our tests, it missed measured formation enthalpies by 0.05 eV per atom and volumes by 1.5% on average. Its competing phases and elements may have used any of our builds. Put on one zero, their energies agreed within 0.13 meV per atom in nine of ten, but about one magnetic run in fifty ended in another state."}, "notes": ["A learned potential took the relaxation's first steps, and DFT finished it. No distortion of lower symmetry was looked for, except any that an order of spins or orbitals brings, so the crystal may be unstable against one.", "The values with spin–orbit coupling rest on a further run, with no atom moved. All the others leave it out.", "The hull is built from a list of measured and predicted phases of these elements, in the same method. Most of those were relaxed by a learned potential and then loosely by DFT, which in a few left the potential's cell as it was.", "In our tests the cohesive energies of 22 transition metals missed by 0.4 eV per atom on average, and a compound carries its elements' errors in proportion.", "The states at the Fermi level are averaged over about 0.1 eV.", "The formation energy is relative to ferromagnetic fcc Ni, fcc Au and fcc Al.", "Our list of phases has no other structure of this formula, so none was compared."], "structure": {"cell": {"a": 6.896, "c": 2.75}, "sites": [["Ni", "4g", 0.1319, 0.6319, 0], ["Au", "2a", 0, 0, 0], ["Al", "4h", 0.3375, 0.8375, 0.5]], "relaxed_in": "r²SCAN", "before_relaxation": {"source": "a calculated one from the Alexandria database", "space_group": "P4/mbm", "cell": {"a": 6.959, "c": 2.79}, "sites": [["Ni", "4g", 0.1313, 0.6313, 0], ["Au", "2a", 0, 0, 0], ["Al", "4h", 0.3369, 0.8369, 0.5]]}}, "values": {"formation_energy_eV_per_atom": -0.467, "energy_above_hull_meV_per_atom": 74, "cohesive_energy_eV_per_atom": 4.45, "band_gap_eV": 0.0, "states_at_fermi_level_per_eV_per_atom": 0.4, "unenhanced_sommerfeld_coefficient_mJ_per_K2_per_mol_of_atoms": 0.94, "density_g_per_cm3": 9.35, "volume_Å3_per_atom": 13.08, "magnetic_order": "none", "formation_energy_with_spin_orbit_eV_per_atom": -0.474, "band_gap_with_spin_orbit_eV": 0.0, "states_at_fermi_level_with_spin_orbit_per_eV_per_atom": 0.4, "dimensions_of_bonding": 3, "is_polar": false, "nearest_neighbours_Å": {"Ni–Al": 2.43, "Ni–Au": 2.7}, "neighbours": {"Ni": "6 Al (2 at 2.43 and 4 at 2.46 Å), 3 Ni (1 at 2.57 and 2 at 2.75 Å) and 2 Au at 2.70 Å", "Au": "4 Ni at 2.70 Å, 2 Au at 2.75 Å and 8 Al at 2.93 Å", "Al": "6 Ni (2 at 2.43 and 4 at 2.46 Å), 2 Al at 2.75 Å and 4 Au at 2.93 Å"}, "lowest_mixture_of_other_formulas": [{"formula": "NiAl", "space_group": "Pm-3m", "share_of_atoms": 0.8, "formation_energy_eV_per_atom": -0.676, "structure_is_from": "the Materials Project"}, {"formula": "Au", "share_of_atoms": 0.2}], "energy_above_that_mixture_meV_per_atom": 74}, "notes_on_the_results": {"notes": ["No lower state came from starting with parallel or opposed spins. The first, coarse run had moments, which died in the relaxation."]}, "run_times": {"relaxation_and_ground_state": ["The learned potential PET-OMat, first guess at the structure, which DFT may not use (10 atoms): 7 s on 4 vCPUs (AMD EPYC).", "r²SCAN single point, 11 runs: from 8 s (10 atoms, 256 k-points, light settings) to 31 s (20 atoms, 128 k-points, spin-polarised, light settings) on 4 vCPUs (AMD EPYC), summing to 3.0 min.", "r²SCAN single point (20 atoms, 128 k-points, spin-polarised, light settings): 14 s on 16 vCPUs (AMD EPYC).", "r²SCAN relaxation, 2 runs (10 atoms, 288 k-points, spin-polarised, 5 steps): 10 to 11 s each on 16 vCPUs (AMD EPYC).", "r²SCAN single point with band energies (10 atoms, 350 k-points, bands at 165 k-points): 8 s on 16 vCPUs (AMD EPYC).", "r²SCAN single point with density of states (10 atoms, 162 k-points, 1,296-point k-mesh for the density of states): 21 s on 4 vCPUs (AMD EPYC).", "r²SCAN+SOC single point with density of states (10 atoms, 162 k-points, 1,296-point k-mesh for the density of states): 24 s on 16 vCPUs (AMD EPYC).", "Together these used 32 vCPU-minutes."]}}